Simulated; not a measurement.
{"step": "IrCp(CO)2* → Ir(CO)2* + (Cp)*", "covered_by": "O*, 14 in the cell, or 7.7 a nm²", "abbreviations": {"Cp": "cyclopentadienyl, C5H5"}, "face": "Ir(211)", "about": "Part of a network of reactions for the thermal atomic layer deposition of Ir on itself. The slab was cut from the crystal at rev-vdW-DF2's lattice (a = 3.859 Å), and is 8.5 Å thick, with its lowest 50% of atoms held. It has (111) terraces three atoms wide, between (100) steps. In rev-vdW-DF2's tests of this slab with Cl, CO and an adatom, a finer k-mesh than the energies' moved an energy of adsorption by up to 0.008 eV (0.4%), a wider cell (where the site was the same) by 0.009 eV (0.5%), and more held layers by 0.02 eV (1.2%), where the percentages are of those energies' mean size.", "method": "Plane-wave PAW DFT in our DFT code. rev-vdW-DF2 made the structures and vibrations, from starts that learned potentials proposed, and r²SCAN+rVV10, optB88-vdW and RPBE are single points on those structures. optB88-vdW is close kin to rev-vdW-DF2, so their agreement shows little. RPBE has no dispersion, so it binds large fragments too weakly, to the slab and to each other. A star marks what is adsorbed. Energies are electronic, with no zero-point energy unless they say so. PET-MAD ran with D3 dispersion. The slab is Ir120, with its lowest 60 atoms held, in a cell of 1.82 nm² by 25 Å, with a dipole correction. Its k-mesh is 2×2 shifted for structures and 2×2 shifted for energies, which are extrapolated from a Gaussian smearing of 0.2 eV. Each energy had a search for lower electronic states. rev-vdW-DF2's also tested for a magnet, and the other methods have spin only where it found one. In a bond or a structure the slab's atoms are marked (s) and the layer's (l), and z is from the slab's highest atom under the layer alone. Atoms count as bonded within 1.22 times the sum of their covalent radii plus 0.1 Å, and hollows of different stacking aren't told apart. Wavenumbers are with the slab held still, so by the reduced mass the stretch of a bond to one of its atoms is too low, by up to about half where that atom is much the lighter. The layer is held still too, so the stretch of a heavy atom's bond to one of its light atoms can be several times too low. The layer's copies are spectators, and whatever the equation names is added to them. Every structure has that same count, which stay whole on the slab but are arranged anew, and its energy is taken against the layer alone, as its own search arranged it, which needn't be the lowest way. What is added can squeeze the spectators into the rest of a small cell, which can cost more than on a wide face at this coverage. Only a metal atom that is added, bare or in a complex, may bond to spectators, and not if one of its ligands is their like. Any other bond to one counts as another species, and so as another step. Whether such a layer would form, or last at a process's temperature, isn't tested here. Each reactant and product is at its lowest found, in a cell of its own with the whole layer. But IrCp(CO)2* was sought by landing the free molecule, so a lower form may lie behind a barrier. A path may pass through such a form, and the values still count from the given one.", "the_layer_alone_in_rev-vdW-DF2": {"copies_by_their_bonds": {"O to 2 Ir": 10, "O to 3 Ir": 4}}, "search": "The learned potential PET-MAD began 32 scans, tried tops in 64 further arrangements of the spectators, and refined the lowest. DFT tried 3 of its lowest paths, and a lower one may exist. Moves between sites, of the spectators too, are taken to be faster than the step.", "known_errors": ["Against 15 barriers of small molecules on Ru, Rh, Ir and NiAl, derived from measurements (three are those of functionals that match molecular beams, one of them RPBE), the mean absolute error was 0.41 eV (46% of the mean size) in rev-vdW-DF2, 0.50 (55%) in r²SCAN+rVV10, 0.35 (39%) in optB88-vdW and 0.16 (18%) in RPBE. On average rev-vdW-DF2 put the 7 from the gas 0.56 eV (77%) too low, the 5 splittings on the surface 0.29 eV (31%) too low and the 3 recombinations 0.28 eV (22%) too high. In rev-vdW-DF2, 29 differences between them of over 0.2 eV (0.87 on average) were 58% off, and 86% had the right sign. So rev-vdW-DF2 missed our pass mark (0.2 eV and 25%, with differences under 50% off and 85% right in sign). RPBE met it. Trends between faces are barely tested. No measured case had a halogen, a precursor or a large ligand, or was on Mo or a silicide.", "In all 26 whole reactions that were checked against tabulated enthalpies (of metal halides, carbonyls and RuO₄), all four methods put the way from the gaseous precursor to the film too far uphill, by a mean 1.6 to 1.9 eV a molecule (47% to 57% of the mean size). Their spread doesn't show this error, and how it's shared among the steps is unknown.", "That check is of clean faces. Among spectators only two values were checked, water's binding among O on Ru and CO's barrier to burning among O on Rh (with 0.44 of a layer, against the measured 0.5), and the mean absolute error was 0.18 eV (20% of the mean size) in rev-vdW-DF2, 0.33 (37%) in r²SCAN+rVV10, 0.18 (21%) in optB88-vdW and 0.27 (30%) in RPBE. These are too few for a pass.", "A lower arrangement may exist. A fragment that is no step's reactant has seldom had such a start.", "Of 161 random states and tops on covered faces, a search twice as long from another seed found one lower by over 0.1 eV for 29 (18%), by 1.12 eV at most, and only a higher one for 25. It found one for 1 of the 2 that had none.", "In 14 random cases with no spin in the narrower cells, VASP's r²SCAN+rVV10 gave the saddles' heights over their two ends within 0.008 eV of this program's on average (1.0% of their mean size), and 0.04 eV at worst."], "outcome": "In DFT a rough band between a minimum of the reactants and one of the products showed no saddle above both, so the top is the highest minimum on it.", "top_above_the_reactants_eV": {"covered": {"rev-vdW-DF2": 0.32, "r²SCAN+rVV10": 0.31, "optB88-vdW": 0.36, "RPBE": 0.38, "range": "0.07 eV, 20% of their mean size (0.05 eV without RPBE)"}}, "top_above_the_free_molecule_eV": {"covered": {"rev-vdW-DF2": -1.81, "r²SCAN+rVV10": -2.55, "optB88-vdW": -1.69, "RPBE": 1.15, "range": "3.70 eV, 206% of their mean size (0.86 eV without RPBE)", "signs": "differ, but only by RPBE's"}, "clean": {"rev-vdW-DF2": -4.96, "r²SCAN+rVV10": -5.56, "optB88-vdW": -4.76, "RPBE": -2.82}}, "entrance": "PET-MAD pressed the molecule through the layer onto the slab and lifted it off in several ways, and DFT relaxed only the highest point of the lowest one or two, with the height of its centre held and springs that keep its bonds from stretching far, which can raise it. A point whose layer then moved by over 0.8 Å is passed over, so the easiest way in may be lower. It lay 2.9 Å from the slab, and at -0.88 eV against the free molecule in rev-vdW-DF2. So no clear barrier over the gas was seen, but the potential may hide one further in. The layer moved by up to 0.5 Å in that relaxation, so a point further in may lie higher.", "rates": {"about": "By transition-state theory, at kT/h over the highest in free energy of the top and the two sides, with no tunnelling, diffusion or count of equivalent paths. Where two fragments meet, a constant is per site, and is to be multiplied by both coverages. The adsorbate's atoms vibrate harmonically on a rigid slab, with imaginary modes and those under 50 cm⁻¹ raised to that, which understates the entropy of what is loosely bound. They leave out the layer's own vibrations and the entropy of its arrangements. The products apart have no energy here, so no rise to them is counted.", "°C": [200, 300, 400], "forward": {"rev-vdW-DF2_zero_point_change_to_the_top_eV": -0.04, "rev-vdW-DF2_prefactor_over_the_top_at_300_°C_per_s": "3.1e+13", "log10_rate_constant_per_s": {"rev-vdW-DF2": [10.5, 11.1, 11.5], "r²SCAN+rVV10": [10.5, 11.1, 11.6], "optB88-vdW": [10.0, 10.7, 11.2], "RPBE": [9.8, 10.6, 11.1], "range": [0.7, 0.5, 0.5], "range_without_RPBE": [0.5, 0.4, 0.4]}}, "from_the_gas": {"about": "Of an ideal gas that is trapped at every collision, and then either leaves or takes this step, on 15 sites a nm². It assumes a free way to where the path begins, which may be a ready hole in the layer, so the real chance may be orders of magnitude lower.", "collisions_per_site_and_s_at_10_Pa": [4600.0, 4100.0, 3800.0], "log10_chance_per_collision_if_the_way_in_is_free": {"rev-vdW-DF2": [0.0, 0.0, 0.0], "r²SCAN+rVV10": [0.0, 0.0, 0.0], "optB88-vdW": [0.0, 0.0, 0.0], "RPBE": [-17.5, -15.2, -13.5], "range": [17.5, 15.2, 13.5], "range_without_RPBE": [0.0, 0.0, 0.0]}}}, "in_rev-vdW-DF2": {"apart": {"IrCp(CO)2*": "Ir to 5 Ir; C to 1 Ir (×3)"}, "along_the_path": {"before": {"eV_against_the_top_on_the_structures_mesh": 0.0, "parting_Ir1–C10_Å": 2.37, "bonded": "Ir to 5 Ir; C to 1 Ir (×4)"}, "top": {"eV_against_the_top_on_the_structures_mesh": 0.0, "parting_Ir1–C10_Å": 2.37, "bonded": "Ir to 5 Ir; C to 1 Ir (×4)"}, "after": {"eV_against_the_top_on_the_structures_mesh": -0.23, "parting_Ir1–C10_Å": 3.15, "bonded": "Ir to 5 Ir; C to 1 Ir (×5)"}}, "at_the_top": {"bonds_to_the_slab_Å": {"Ir1–Ir(s)": [2.7, 2.73, 2.77, 2.78, 2.81], "C2–Ir(s)": [2.14], "C4–Ir(s)": [2.16], "C6–Ir(s)": [2.32], "C14–Ir(s)": [2.03]}, "own_bonds_Å": {"C2–C4": 1.49, "C4–C6": 1.45, "C6–C8": 1.42, "Ir1–C10": 2.37, "C2–C10": 1.49, "C8–C10": 1.43, "Ir1–C12": 1.88, "C12–O13": 1.16, "Ir1–C14": 2.03, "C14–O15": 1.18}, "bader_charge_e": 0.04, "bader_charges_e": {"Ir1": 0.32, "C2": -0.1, "C4": -0.09, "C6": -0.08, "C8": 0.01, "C10": -0.11, "C12": 0.94, "O13": -1.07, "C14": 0.83, "O15": -1.06}, "work_function_eV": {"the_layer_alone": 6.82, "with_it": 5.96}, "wavenumbers_cm-1": "37 52 58 84 92 101 111 118 148 199 225 294 382 389 393 412 430 488 496 553 605 678 741 777 796 849 870 915 917 957 1017 1031 1048 1215 1236 1285 1341 1372 1799 1986 3034 3043 3066 3102 3128", "to_the_nearest_spectators_Å": ["C8–O(l) 2.91", "H5–O(l) 2.94", "O13–O(l) 3.04"], "structure_Å": "Ir1 0.00 0.00 0.81; C2 -2.11 -2.18 1.94; H3 -3.02 -1.73 2.37; C4 -1.98 -3.67 1.92; H5 -2.78 -4.32 2.26; C6 -0.56 -3.96 2.08; H7 -0.14 -4.94 2.31; C8 0.13 -2.75 2.33; H9 1.19 -2.69 2.58; C10 -0.77 -1.64 2.33; H11 -0.71 -0.89 3.12; C12 1.40 0.45 1.98; O13 2.16 0.66 2.82; C14 -1.28 1.38 1.58; O15 -1.32 2.05 2.55; Ir(s) -0.27 1.45 -1.54; Ir(s) 0.25 -1.20 -1.63; Ir(s) 2.14 0.58 -0.86; Ir(s) -2.46 1.06 -0.04; Ir(s) -1.92 -1.66 -0.13; Ir(s) -1.38 -4.28 -0.07; O(l) 1.92 -3.56 0.18; O(l) -4.71 -5.01 0.15; O(l) 4.75 1.11 1.30"}}, "notes": ["On the clean face, the Ir–C distance is already 2.80 Å in the minimum before the saddle, which is past what counts as a bond. ", "Where a top lies below the reactants or the products, the barrier is only the rise to the higher of those.", "In RPBE the reactant lies above the free molecule at this structure, so barriers and rates from that state mean little there."], "doubts": ["Some of these results are doubtful; see the notes after them."], "notes_on_the_results": {"doubts": ["In rev-vdW-DF2 1 of 5 starts of IrCp(CO)2* didn't stay as they were. The lowest of those bonded to a spectator, or changed or pushed off one, 0.50 eV above the given state.", "IrCp(CO)2* on the clean face has a ring that lies on the slab, and holds its Ir by only one carbon, so it's well on the way to splitting.", "IrCp(CO)2* on the clean face has a pose 0.35 eV lower in rev-vdW-DF2 that counts as broken, though its Ir–C distance is only 2.79 Å, so its energy depends on where a bond is taken to end.", "In rev-vdW-DF2 3 of 5 starts of IrCp(CO)2* on the clean face didn't stay as they were. The lowest of those became Ir(CO)2* + (Cp)*, 0.52 eV below the given state, which may be short-lived.", "On PET-MAD 21 of 112 starts of IrCp(CO)2* on the clean face broke up, so it may split as it lands. Its state is only the lowest that stayed whole."]}, "run_times": ["a search for a fragment's layers with the learned potential PET-MAD (158 atoms): 4,424 s on 16 vCPUs (AMD EPYC).", "anneals by molecular dynamics, and relaxations with a learned potential, and not DFT (134 atoms): 85 s on one shared H100.", "relaxations with a learned potential, and not DFT (134 atoms): 1 s on one shared H100.", "rev-vdW-DF2 relaxation of a slab in our DFT code, 4 runs (134 atoms): 183 to 268 s each on 16 vCPUs (AMD EPYC, Intel Xeon).", "rev-vdW-DF2 single point on a slab in our DFT code, with a search for lower electronic states, 3 runs (134 to 149 atoms): 117 to 460 s each on 16 vCPUs (AMD EPYC).", "a search for a fragment's poses with the learned potential PET-MAD (135 atoms): 1,987 s on 16 vCPUs (AMD EPYC).", "a search for a step's saddles with the learned potential PET-MAD, 2 runs (135 to 149 atoms): 1,328 to 3,531 s each on 16 vCPUs (AMD EPYC, Intel Xeon).", "a search for a fragment's poses among spectators with the learned potential PET-MAD (149 atoms): 1,785 s on 16 vCPUs (AMD EPYC).", "rev-vdW-DF2 search for a saddle and its ends in our DFT code, with the learned potential PET-MAD choosing the steps (149 atoms): 5,063 s on 16 vCPUs (AMD EPYC).", "r²SCAN+rVV10 single point on a slab in our DFT code, with a search for lower electronic states, 2 runs (134 to 149 atoms): 482 to 521 s each on 16 vCPUs (Intel Xeon).", "optB88-vdW single point on a slab in our DFT code, with a search for lower electronic states, 2 runs (134 to 149 atoms): 123 to 153 s each on 16 vCPUs (AMD EPYC, Intel Xeon).", "RPBE single point on a slab in our DFT code, with a search for lower electronic states, 2 runs (134 to 149 atoms): 89 to 170 s each on 16 vCPUs (AMD EPYC, Intel Xeon).", "rev-vdW-DF2 force constants of an adsorbate by finite differences in our DFT code, 3 runs (149 atoms): 1,260 to 1,987 s each on 16 vCPUs (AMD EPYC, Intel Xeon)."]}